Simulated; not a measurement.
{"formula": "LaAgAl", "space_group": "C2/m", "property": "electric field gradients and quadrupole couplings", "method": {"name": "r²SCAN", "program": "dft", "known_error": "In our tests on 74 crystals, 83 quadrupole couplings of various elements lay typically 10% from the measured ones, and within 25% four times in five, though small ones can be far off."}, "notes": ["The gradients are for atoms at rest. Vzz is the tensor's principal value of largest size. A coupling is the size of eQVzz/h, for the isotope's tabulated quadrupole moment Q (Stone, IAEA, INDC(NDS)-0833, 2021)."], "caution": "Some of these results are doubtful; see the notes after them.", "structure": {"cell": {"a": 10.722, "b": 4.739, "c": 7.736, "beta": 131.96}, "sites": [["La", "4i", 0.0387, 0, 0.2992], ["Ag", "4i", 0.324, 0, 0.2672], ["Al", "4i", 0.3416, 0, 0.8959]], "relaxed_in": "r²SCAN", "starting_structure": "a calculated one from the Alexandria database"}, "values": {"sites": {"La": {"Vzz_1e21_V_per_m2": 5.85, "asymmetry": 0.17, "isotope": "139La", "quadrupole_coupling_size_MHz": 29.1, "highest_NQR_line_MHz": 6.22}, "Ag": {"Vzz_1e21_V_per_m2": 7.62, "asymmetry": 0.52}, "Al": {"Vzz_1e21_V_per_m2": 1.47, "asymmetry": 0.74, "Vzz_axis": "at 66° to its shortest bond (to Al)", "isotope": "27Al", "quadrupole_coupling_size_MHz": 5.21, "highest_NQR_line_MHz": 1.44}}}, "ground_state": {"method": "r²SCAN", "program": "dft", "energy_above_hull_meV_per_atom": 31, "magnetic_order": "none"}, "notes_on_the_results": {"notes": ["By Löwdin's projections, Al's p orbital along the axis of Vzz holds 0.81 electrons, and the two across it 0.85 each on average. These counts move charge from anions to cations, so they compare only between sites with like neighbours, and to about 0.03 electron. In our tests an imbalance of under 0.2 electron followed the gradient poorly.", "At La and Ag, a coarser mesh of k-points may change the gradient by up to a quarter, or by 0.04 × 10²¹ V/m² where it is small.", "The remaining notes are on the crystal's structure and ground state.", "The crystal lies 31 meV per atom above another structure of this formula, one built by analogy with a form of LaAuAl, in space group Imm2."]}, "run_times": {"this_property": ["r²SCAN single point with electric field gradients, 2 runs (6 atoms): 14 s (1,296 k-points) and 20 s (2,808 k-points) on 16 vCPUs.", "r²SCAN single point (6 atoms, 672 k-points): 33 s on 4 vCPUs (Intel Xeon).", "Together these used 11 vCPU-minutes."]}}